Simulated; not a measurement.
{"formula": "Ba3Sr3Pd4", "space_group": "Amm2", "property": "electric field gradients and quadrupole couplings", "method": {"name": "r²SCAN", "program": "our DFT code", "known_error": "In our tests on 74 crystals, 83 quadrupole couplings of various elements lay typically 10% from the measured ones, and within 25% four times in five, though small ones can be far off."}, "notes": ["The gradients are for atoms at rest. Vzz is the tensor's principal value of largest size. A coupling is the size of eQVzz/h, for the isotope's tabulated quadrupole moment Q (Stone, IAEA, INDC(NDS)-0833, 2021). A site's number counts its element's sites in the structure's order."], "caution": "Some of these results are doubtful; see the notes after them.", "structure": {"cell": {"a": 4.636, "b": 11.828, "c": 11.82}, "sites": [["Ba", "2a", 0, 0, 0], ["Ba", "4d", 0, 0.1616, 0.3423], ["Sr", "2a", 0, 0, 0.6776], ["Sr", "4e", 0.5, 0.2473, 0.5932], ["Pd", "2b", 0.5, 0, 0.2218], ["Pd", "2b", 0.5, 0, 0.4711], ["Pd", "4e", 0.5, 0.1204, 0.8368]], "relaxed_in": "r²SCAN", "starting_structure": "a calculated one from the Alexandria database"}, "values": {"sites": {"Ba1": {"Vzz_1e21_V_per_m2": 8.37, "asymmetry": 0.36, "Vzz_axis": "along b", "isotope": "137Ba", "quadrupole_coupling_size_MHz": 47.7, "highest_NQR_line_MHz": 24.4}, "Ba2": {"Vzz_1e21_V_per_m2": 7.9, "asymmetry": 0.54, "Vzz_axis": "at 61° to its shortest bond (to Pd)", "isotope": "137Ba", "quadrupole_coupling_size_MHz": 45.1, "highest_NQR_line_MHz": 23.6}, "Sr1": {"Vzz_1e21_V_per_m2": 4.39, "asymmetry": 0.69, "isotope": "87Sr", "quadrupole_coupling_size_MHz": 32.3, "highest_NQR_line_MHz": 5.17}, "Sr2": {"Vzz_1e21_V_per_m2": 3.48, "asymmetry": 0.52, "isotope": "87Sr", "quadrupole_coupling_size_MHz": 25.6, "highest_NQR_line_MHz": 4.18}, "Pd1": {"Vzz_1e21_V_per_m2": -7.92, "asymmetry": 0.01, "isotope": "105Pd", "quadrupole_coupling_size_MHz": 126, "highest_NQR_line_MHz": 37.9}, "Pd2": {"Vzz_1e21_V_per_m2": -7.07, "asymmetry": 0.42, "isotope": "105Pd", "quadrupole_coupling_size_MHz": 113, "highest_NQR_line_MHz": 32.8}, "Pd3": {"Vzz_1e21_V_per_m2": -6.93, "asymmetry": 0.04, "isotope": "105Pd", "quadrupole_coupling_size_MHz": 111, "highest_NQR_line_MHz": 33.1}}}, "ground_state": {"method": "r²SCAN", "program": "our DFT code", "energy_above_hull_meV_per_atom": 46, "magnetic_order": "none"}, "notes_on_the_results": {"notes": ["The gradient at Pd1, Pd2 and Pd3 is what is left of large parts that cancel. In our repeats of gradients over 0.3 × 10²¹ V/m² that passed our other checks, our DFT code's and VASP's sizes differed by over a quarter at 3 of 36 sites of Pd and 12 of 55 of Pt.", "At Sr1, Sr2, Pd1, Pd2 and Pd3, a coarser mesh of k-points may change the gradient by up to a quarter, or by 0.04 × 10²¹ V/m² where it is small."]}, "run_times": {"this_property": ["Our DFT code, r²SCAN single point with electric field gradients, 2 runs (10 atoms): 29 s (576 k-points) and 50 s (1,200 k-points) on 16 vCPUs (AMD EPYC)."]}}